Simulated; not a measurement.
{"formula": "ScPaI6", "space_group": "C2/m", "property": "effective masses", "method": {"name": "r²SCAN+rVV10 without spin–orbit coupling or phonons, as the bare bands' conductivity masses, averaged over each edge's carriers at 300 K", "program": "The DFT code and BoltzTraP2 26.3.1", "known_error": "We have no test on magnets or on bands as narrow as its holes', whose masses depend strongly on the functional, and whose real carriers often hop as small polarons."}, "notes": ["A carrier's mass is the harmonic mean over directions.", "The distance to the next band is the least at one k-point, among the states within 0.1 eV of the edge.", "The moments are held in their order, which a real crystal may have lost at 300 K. Another order, even of nearly the same energy, can halve or double a heavy mass.", "Values are capped at 50 mₑ. A heavier mass is only rough, and the interpolation's noise can make it far too light.", "In reality an actinide's 5f bands are much changed by spin–orbit coupling and by correlation, which are left out, so the figures for any edge that is made of them are only a rough guide.", "The remaining notes are on the crystal's structure and ground state.", "Few compounds of Pa have been made, so a missing competing phase is likelier than usual.", "A partly filled 5f shell has several states in r²SCAN, and a calculation can end in one that is up to 0.1 eV per atom above the lowest, with another gap and another ranking of the magnetic orders.", "r²SCAN puts the filled 5f levels of protactinium too high and the empty ones too low, so the real gap may be much wider than r²SCAN's, as it was by 1.5 to 2 eV in our tests of three dioxides.", "r²SCAN+rVV10 can choose the wrong magnetic order, or give one to a crystal that really has none."], "caution": "Some of these results are doubtful; see the notes after them.", "structure": {"cell": {"a": 7.313, "b": 12.921, "c": 7.308, "beta": 110.32}, "sites": [["Sc", "2a", 0, 0, 0], ["Pa", "2d", 0, 0.5, 0.5], ["I", "4i", 0.2471, 0, 0.7565], ["I", "8j", 0.2356, 0.1656, 0.2397]], "relaxed_in": "r²SCAN+rVV10", "starting_structure": "a calculated one from the Alexandria database"}, "values": {"electron_mass_mₑ": 1.5, "electron_masses_by_direction_mₑ": {"along [101]": 0.55, "along [10−1]": 5.8, "along b": "over 50"}, "electron_mass_within_layers_mₑ": 1.0, "electron_density_of_states_mass_mₑ": 4.7, "effective_density_of_conduction_states_at_300_K_per_cm3": 2.5e+20, "distance_to_the_next_conduction_band_of_its_spin_eV": 0.0, "hole_mass_mₑ": 6.3, "hole_masses_by_direction_mₑ": {"along [101]": 2.5, "along b": 16, "along [10−1]": "over 50"}, "hole_mass_within_layers_mₑ": 4.8, "hole_density_of_states_mass_mₑ": 6.2, "effective_density_of_valence_states_at_300_K_per_cm3": 3.9e+20, "distance_to_the_next_valence_band_of_its_spin_eV": 0.29}, "ground_state": {"method": "r²SCAN+rVV10", "program": "dft", "energy_above_hull_meV_per_atom": 71, "magnetic_order": "antiferromagnetic", "kind_of_order_is_decided_in_this_method": false}, "notes_on_the_results": {"notes": ["Electrons: 0.55 mₑ along [101], 5.77 along [10−1] and 100 along b, with a harmonic mean of 1.49. Within the layers the mass runs from 0.55 mₑ along [101] to 5.77 along [10−1], with a harmonic mean of 1.00. Their density-of-states mass, with all bands and valleys, is 4.65 mₑ. At the edge's own wavevector, the next band of its spin lies 0.17 eV higher. Among the states within 0.1 eV of the edge, that vertical distance falls to zero.", "Holes: 2.51 mₑ along [101], 16.0 along b and 60 along [10−1], with a harmonic mean of 6.29. Within the layers the mass runs from 2.51 mₑ along [101] to 60 along [10−1], with a harmonic mean of 4.83, or 4.79 with the heavier counted as 50. Their density-of-states mass, with all bands and valleys, is 6.20 mₑ. At the edge's own wavevector, the next band of its spin lies 0.39 eV lower. Among the states within 0.1 eV of the edge, that vertical distance falls to about 0.29 eV.", "The gap of these bands, 0.42 eV, is well under HSE06's, 0.97, so their edges may be other states than the real ones, or have other shapes.", "The magnetic cell is twice as large as the crystal's primitive cell. That folds the bands, so the next band can be the same one, brought from another wavevector.", "The remaining notes are on the crystal's structure and ground state.", "The ground state's moments on protactinium are the spins alone, without the orbital moments that spin–orbit coupling brings. The real moments on protactinium, and their order, may be quite different, or they may vanish.", "The magnetic order is undecided, since the lowest states are too close to rank with confidence.", "The gap depends on the order: in r²SCAN+rVV10 and on the same k-points, another state, with a net moment of 2.0 μB per formula unit, has a gap that is 0.09 eV narrower."]}, "run_times": {"this_property": ["r²SCAN+rVV10 single point with band energies, 6 runs (16 atoms, 60 k-points, spin-polarised): from 80 s (bands at 1 k-point) to 14 min (bands at 220 k-points) on 16 vCPUs (Intel Xeon), summing to 34 min.", "BoltzTraP2, band interpolation and Boltzmann transport (16 atoms, 16 bands, 487 irreducible k-points): 7 s on 4 vCPUs (AMD EPYC).", "Together these used 9.1 vCPU-hours."]}}